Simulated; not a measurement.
{"series": "Ions by the loss of H from BH(OMe)ₙ, in the gas", "what_changes": "the number of OMe ligands, n", "about": "These values are gathered from the members' own records, and the series may have further members that aren't given here. A pair of members is compared in the methods that have both. The methods disagree on it if two put it in opposite orders, each by more than any stated margin, and it's otherwise too close to tell if one is within that margin. Signs are counted likewise. A percentage is null where the mean size is within the margin. Agreement between methods doesn't show that they're right.", "quantities": [{"quantity": "the threshold at 0 K of dissociative attachment, with the electron on what is lost, in eV", "methods_and_checks": ["A threshold is the least energy that an electron has to bring for the parts at rest, with no barrier or resonance calculated, and a negative one means that the step gives out energy. Single points in PySCF, in a triple-zeta basis with diffuse functions (quadruple zeta for CCSD(T)), on ωB97X-D3(BJ) structures, with a shared spin–orbit shift and, unless the value is vertical, zero-point energy. A member may never have been made. Each ion has the lowest form that any start reached. Other isomers weren't searched for, and may lie lower. Thresholds of attachment aren't checked against measurements."], "members": [{"member": "e⁻ + BH → B + H⁻", "ωB97M-V": 2.78, "PBE0-D3(BJ)": 2.76, "r²SCAN-D4": 2.61, "B2GP-PLYP-D3(BJ)": 2.89, "CCSD(T)": 2.78}, {"member": "e⁻ + BH(OMe) → B(OMe) + H⁻", "ωB97M-V": 1.47, "PBE0-D3(BJ)": 1.92, "r²SCAN-D4": 1.95, "B2GP-PLYP-D3(BJ)": 1.88, "CCSD(T)": 1.56}, {"member": "e⁻ + BH(OMe)2 → B(OMe)2 + H⁻", "ωB97M-V": 3.85, "PBE0-D3(BJ)": 3.77, "r²SCAN-D4": 3.65, "B2GP-PLYP-D3(BJ)": 3.97, "CCSD(T)": 3.85}], "agreement": {"margin": 0.05, "all methods": {"on_each_member's_sign": {"agree": 3, "disagree": 0}, "on_each_pair's_order": {"agree": 3, "disagree": 0}}, "PBE0-D3(BJ) against ωB97M-V": {"on_each_member's_sign": {"agree": 3, "disagree": 0}, "on_each_pair's_order": {"agree": 3, "disagree": 0}, "mean_difference": 0.117, "mean_absolute_difference_as_percent_of_the_mean_size": 6.8, "mean_absolute_difference_in_changes_between_members_as_percent_of_their_mean_size": 22.3}, "r²SCAN-D4 against ωB97M-V": {"on_each_member's_sign": {"agree": 3, "disagree": 0}, "on_each_pair's_order": {"agree": 3, "disagree": 0}, "mean_difference": 0.0367, "mean_absolute_difference_as_percent_of_the_mean_size": 10.5, "mean_absolute_difference_in_changes_between_members_as_percent_of_their_mean_size": 28.6}, "B2GP-PLYP-D3(BJ) against ωB97M-V": {"on_each_member's_sign": {"agree": 3, "disagree": 0}, "on_each_pair's_order": {"agree": 3, "disagree": 0}, "mean_difference": 0.213, "mean_absolute_difference_as_percent_of_the_mean_size": 7.9, "mean_absolute_difference_in_changes_between_members_as_percent_of_their_mean_size": 12.6}, "CCSD(T) against ωB97M-V": {"on_each_member's_sign": {"agree": 3, "disagree": 0}, "on_each_pair's_order": {"agree": 3, "disagree": 0}, "mean_difference": 0.03, "mean_absolute_difference_as_percent_of_the_mean_size": 1.1, "mean_absolute_difference_in_changes_between_members_as_percent_of_their_mean_size": 3.8}}}, {"quantity": "the threshold at 0 K of dissociative ionisation, in eV", "methods_and_checks": ["A threshold is the least energy that an electron has to bring for the parts at rest, with no barrier or resonance calculated, and a negative one means that the step gives out energy. Single points in PySCF, in a triple-zeta basis with diffuse functions (quadruple zeta for CCSD(T)), on ωB97X-D3(BJ) structures, with a shared spin–orbit shift and, unless the value is vertical, zero-point energy. A member may never have been made. Each ion has the lowest form that any start reached. Other isomers weren't searched for, and may lie lower. The check that follows covers only the members that are marked as within it. On 16 measured thresholds of dissociative ionisation (of halomethanes, three hydrides and three carbonyls), ωB97M-V is off by a mean of 0.25 eV (2.1%), which passes the limit of 3% that was set beforehand, as do its trends."], "members": [{"member": "e⁻ + BH → B⁺ + H + 2 e⁻", "ωB97M-V": 11.79, "PBE0-D3(BJ)": 11.99, "r²SCAN-D4": 12.05, "B2GP-PLYP-D3(BJ)": 11.86, "CCSD(T)": 11.73}, {"member": "e⁻ + BH(OMe) → B(OMe)⁺ + H + 2 e⁻", "ωB97M-V": 11.28, "PBE0-D3(BJ)": 11.32, "r²SCAN-D4": 11.31, "B2GP-PLYP-D3(BJ)": 11.21, "CCSD(T)": 11.32}, {"member": "e⁻ + BH(OMe)2 → B(OMe)2⁺ + H + 2 e⁻", "ωB97M-V": 10.49, "PBE0-D3(BJ)": 10.47, "r²SCAN-D4": 10.52, "B2GP-PLYP-D3(BJ)": 10.41, "CCSD(T)": 10.6}], "agreement": {"margin": 0.05, "all methods": {"on_each_member's_sign": {"agree": 3, "disagree": 0}, "on_each_pair's_order": {"agree": 3, "disagree": 0}}, "PBE0-D3(BJ) against ωB97M-V": {"on_each_member's_sign": {"agree": 3, "disagree": 0}, "on_each_pair's_order": {"agree": 3, "disagree": 0}, "mean_difference": 0.0733, "mean_absolute_difference_as_percent_of_the_mean_size": 0.8, "mean_absolute_difference_in_changes_between_members_as_percent_of_their_mean_size": 16.9}, "r²SCAN-D4 against ωB97M-V": {"on_each_member's_sign": {"agree": 3, "disagree": 0}, "on_each_pair's_order": {"agree": 3, "disagree": 0}, "mean_difference": 0.107, "mean_absolute_difference_as_percent_of_the_mean_size": 1.0, "mean_absolute_difference_in_changes_between_members_as_percent_of_their_mean_size": 17.7}, "B2GP-PLYP-D3(BJ) against ωB97M-V": {"on_each_member's_sign": {"agree": 3, "disagree": 0}, "on_each_pair's_order": {"agree": 3, "disagree": 0}, "mean_difference": -0.0267, "mean_absolute_difference_as_percent_of_the_mean_size": 0.7, "mean_absolute_difference_in_changes_between_members_as_percent_of_their_mean_size": 11.5}, "CCSD(T) against ωB97M-V": {"on_each_member's_sign": {"agree": 3, "disagree": 0}, "on_each_pair's_order": {"agree": 3, "disagree": 0}, "mean_difference": 0.03, "mean_absolute_difference_as_percent_of_the_mean_size": 0.6, "mean_absolute_difference_in_changes_between_members_as_percent_of_their_mean_size": 13.1}}}, {"quantity": "the threshold at 0 K of dissociative attachment, with the electron on what remains, in eV", "methods_and_checks": ["A threshold is the least energy that an electron has to bring for the parts at rest, with no barrier or resonance calculated, and a negative one means that the step gives out energy. Single points in PySCF, in a triple-zeta basis with diffuse functions (quadruple zeta for CCSD(T)), on ωB97X-D3(BJ) structures, with a shared spin–orbit shift and, unless the value is vertical, zero-point energy. A member may never have been made. Each ion has the lowest form that any start reached. Other isomers weren't searched for, and may lie lower. Thresholds of attachment aren't checked against measurements."], "members": [{"member": "e⁻ + BH → B⁻ + H", "ωB97M-V": 3.22, "PBE0-D3(BJ)": 2.88, "r²SCAN-D4": 2.72, "B2GP-PLYP-D3(BJ)": 3.18, "CCSD(T)": 3.24}, {"member": "e⁻ + BH(OMe)2 → B(OMe)2⁻ + H", "ωB97M-V": 4.07, "PBE0-D3(BJ)": 4.04, "r²SCAN-D4": 4.06, "B2GP-PLYP-D3(BJ)": 4.14, "CCSD(T)": 4.06}], "agreement": {"margin": 0.05, "all methods": {"on_each_member's_sign": {"agree": 2, "disagree": 0}, "on_each_pair's_order": {"agree": 1, "disagree": 0}}, "PBE0-D3(BJ) against ωB97M-V": {"on_each_member's_sign": {"agree": 2, "disagree": 0}, "on_each_pair's_order": {"agree": 1, "disagree": 0}, "mean_difference": -0.185, "mean_absolute_difference_as_percent_of_the_mean_size": 5.1, "mean_absolute_difference_in_changes_between_members_as_percent_of_their_mean_size": 36.5}, "r²SCAN-D4 against ωB97M-V": {"on_each_member's_sign": {"agree": 2, "disagree": 0}, "on_each_pair's_order": {"agree": 1, "disagree": 0}, "mean_difference": -0.255, "mean_absolute_difference_as_percent_of_the_mean_size": 7.0, "mean_absolute_difference_in_changes_between_members_as_percent_of_their_mean_size": 57.6}, "B2GP-PLYP-D3(BJ) against ωB97M-V": {"on_each_member's_sign": {"agree": 2, "disagree": 0}, "on_each_pair's_order": {"agree": 1, "disagree": 0}, "mean_difference": 0.015, "mean_absolute_difference_as_percent_of_the_mean_size": 1.5, "mean_absolute_difference_in_changes_between_members_as_percent_of_their_mean_size": 12.9}, "CCSD(T) against ωB97M-V": {"on_each_member's_sign": {"agree": 2, "disagree": 0}, "on_each_pair's_order": {"agree": 1, "disagree": 0}, "mean_difference": 0.005, "mean_absolute_difference_as_percent_of_the_mean_size": 0.4, "mean_absolute_difference_in_changes_between_members_as_percent_of_their_mean_size": 3.5}}}]}